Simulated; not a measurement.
{"formula": "PbFeO(BO3)", "space_group": "Pnma", "property": "the elastic constants, and the bulk, shear and Young's moduli", "method": {"name": "small strains, starting from the crystal as relaxed in r²SCAN+D3", "program": "our DFT code", "run_in": "r²SCAN+D3", "as_run": ["Our DFT code strained the relaxed crystal, in r²SCAN+D3."], "by_quantity": ["bulk modulus: r²SCAN+D3, Hill's mean"], "in_general": "The cell is strained slightly along each independent direction, its atoms are relaxed, and the elastic constants are read from the stresses, in the ground state's own method and magnetic order. The moduli are Hill's means for a dense polycrystal at 0 K. They say how a perfect crystal gives at first, and nothing of when it yields or breaks. Our DFT code, VASP or ABINIT gives the forces and stresses, and our own scripts fit the constants to them. Outside our DFT code they also relax the atoms, and they correct VASP's stress for its cutoff."}, "notes": ["Our DFT code strained the relaxed crystal, in r²SCAN+D3."], "caution": "Some of these results are doubtful; see the notes after them.", "structure": {"cell": {"a": 6.924, "b": 5.954, "c": 8.426}, "sites": [["Pb", "4c", 0.0554, 0.25, 0.3553], ["Fe", "4a", 0, 0, 0], ["B", "4c", 0.281, 0.25, 0.7667], ["O", "4c", 0.1874, 0.25, 0.9108], ["O", "4c", 0.3936, 0.25, 0.3874], ["O", "8d", 0.17, 0.5492, 0.1952]], "relaxed_in": "r²SCAN+D3", "starting_structure": "a measured one from the Crystallography Open Database"}, "values": {"bulk_modulus_in_GPa": 73, "shear_modulus_in_GPa": 36, "Young's_modulus_in_GPa": 93}, "notes_on_the_results": {"notes": ["Elastic constants in GPa (atoms relaxed under strains of about 1%, x along a and y in the plane of a and b): C₁₁ = 66.9, C₁₂ = 40.2, C₁₃ = 76.0, C₂₂ = 197, C₂₃ = 82.6, C₃₃ = 129, C₄₄ = 72.3, C₅₅ = 61.0, C₆₆ = 44.4.", "A polycrystal, by Hill's mean: bulk modulus 72.8 GPa, shear modulus 36.3 GPa, Young's modulus 93.4 GPa, Poisson's ratio 0.29. The crystal is so anisotropic that the mean is only a rough guide, since Reuss's and Voigt's bounds put the bulk modulus between 57.9 and 87.8 GPa and the shear modulus between 24.2 and 48.5 GPa."]}, "run_times": {"this_calculation": ["Our DFT code, r²SCAN+D3 relaxation in a fixed cell for the elastic constants, 7 runs (28 atoms, 72 k-points, spin-polarised): from 32 s to 2.4 min (both of those: 5 steps) on 16 vCPUs, summing to 6.5 min."]}}